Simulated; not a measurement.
{"formula": "La3IrO7", "space_group": "Cmcm", "property": "band gap", "method": {"name": "HSE06, without phonons or spin–orbit coupling", "program": "dft", "known_error": "In our one test on a magnet of a 4d or 5d metal HSE06's gap was about 2 eV wider than the measured one, and in 44 magnetic insulators of 3d metals it missed by 0.7 eV on average."}, "notes": ["Whether the gap is direct is judged in the zone of the magnetic cell, which is twice as large as the crystal's primitive cell and folds its bands.", "HSE06 with spin–orbit coupling isn't set up here for magnets.", "Spin–orbit coupling, which is left out, may change this gap.", "An atomic sphere holds only a third to three quarters of a 4d or 5d ion's spin.", "The remaining notes are on the crystal's structure and ground state.", "The ground state's band edges weren't searched for again with spin–orbit coupling, so its gap with that may be too wide. The ground state's two gaps alone don't show whether spin–orbit coupling has inverted the bands.", "The magnetic orders were compared without spin–orbit coupling, which is strong on Ir, and can change which is lowest.", "r²SCAN can choose the wrong magnetic order, or give one to a crystal that really has none."], "caution": "Some of these results are doubtful; see the notes after them.", "values": {"band_gap_eV": 1.38, "gap_type": "direct", "least_direct_gap_eV": 1.38, "band_gap_with_spin_orbit_eV": null, "sizes_of_the_largest_moments_within_atomic_spheres_μB": {"Ir": 0.91, "O": 0.13}}, "structure": {"cell": {"a": 11.264, "b": 7.446, "c": 7.608}, "sites": [["La", "4a", 0, 0, 0], ["La", "8g", 0.2208, 0.3156, 0.25], ["Ir", "4b", 0, 0.5, 0], ["O", "4c", 0, 0.4112, 0.25], ["O", "8g", 0.1299, 0.031, 0.25], ["O", "16h", 0.1249, 0.3199, 0.542]], "relaxed_in": "r²SCAN", "starting_structure": "a calculated one from the Materials Project"}, "ground_state": {"method": "r²SCAN", "program": "dft", "energy_above_hull_meV_per_atom": 0, "band_gap_eV": 0.26, "band_gap_with_spin_orbit_eV": 0.35, "magnetic_order": "antiferromagnetic"}, "notes_on_the_results": {"notes": ["HSE06 can hold up moments and open a false gap in a compound of a 4d or 5d metal that is really a metal, as many ruthenates and molybdates are.", "The remaining notes are on the crystal's structure and ground state.", "By the formula's charges, its Ir has four 5d electrons, and in an octahedron spin–orbit coupling usually leaves such an ion with no moment (J = 0). So the real crystal may well have no moments on Ir, and no order of them. In our tests K₂OsBr₆ and Ba₂YIrO₆ kept their moments even with the coupling, though both are really non-magnetic (Warzanowski et al., doi:10.1103/PhysRevB.108.125120, 2023; and Hammerath et al., arXiv:1707.06027, 2017)."]}, "run_times": {"this_property": ["HSE06 single point with band energies, 3 runs (44 atoms, 12 k-points, spin-polarised): from 17 min (bands at 2 k-points) to 22 min (bands at 8 k-points) on 32 vCPUs, summing to 56 min."]}}